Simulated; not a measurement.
{"formula": "Mg2ScO2(BO3)", "space_group": "Pbam", "property": "electric field gradients and quadrupole couplings", "method": {"name": "r²SCAN", "program": "dft", "known_error": "In our tests on 74 crystals, 83 quadrupole couplings of various elements lay typically 10% from the measured ones, and within 25% four times in five, though small ones can be far off."}, "notes": ["The gradients are for atoms at rest. Vzz is the tensor's principal value of largest size. A coupling is the size of eQVzz/h, for the isotope's tabulated quadrupole moment Q (Stone, IAEA, INDC(NDS)-0833, 2021). A site's number counts its element's sites in the structure's order.", "The remaining notes are on the crystal's structure and ground state.", "The gap in r²SCAN is typically 20 to 30% too narrow, by our tests."], "caution": "Some of these results are doubtful; see the notes after them.", "structure": {"cell": {"a": 9.385, "b": 12.423, "c": 3.089}, "sites": [["Mg", "2a", 0, 0, 0], ["Mg", "2d", 0, 0.5, 0.5], ["Mg", "4g", 0.0048, 0.283, 0], ["Sc", "4h", 0.2379, 0.1184, 0.5], ["B", "4h", 0.2215, 0.8603, 0.5], ["O", "4g", 0.1026, 0.1431, 0], ["O", "4g", 0.1125, 0.5772, 0], ["O", "4h", 0.1312, 0.356, 0.5], ["O", "4h", 0.1437, 0.7651, 0.5], ["O", "4h", 0.148, 0.957, 0.5]], "relaxed_in": "r²SCAN", "starting_structure": "a guess, made by putting other elements into another crystal's structure, and relaxing or resizing it with learned potentials"}, "values": {"sites": {"Mg1": {"Vzz_1e21_V_per_m2": -2.03, "asymmetry": 0.02, "isotope": "25Mg", "quadrupole_coupling_size_MHz": 9.78, "highest_NQR_line_MHz": 2.93}, "Mg2": {"Vzz_1e21_V_per_m2": -1.03, "asymmetry": 0.94, "isotope": "25Mg", "quadrupole_coupling_size_MHz": 4.95, "highest_NQR_line_MHz": 1.32}, "Mg3": {"Vzz_1e21_V_per_m2": -2.45, "asymmetry": 0.06, "isotope": "25Mg", "quadrupole_coupling_size_MHz": 11.8, "highest_NQR_line_MHz": 3.54}, "Sc": {"Vzz_1e21_V_per_m2": 4.51, "asymmetry": 0.58, "isotope": "45Sc", "quadrupole_coupling_size_MHz": 24.0, "highest_NQR_line_MHz": 4.96}, "B": {"Vzz_1e21_V_per_m2": 2.75, "asymmetry": 0.09, "Vzz_axis": "along c", "isotope": "11B", "quadrupole_coupling_size_MHz": 2.7, "highest_NQR_line_MHz": 1.35}, "O1": {"Vzz_1e21_V_per_m2": 1.64, "asymmetry": 0.3, "isotope": "17O", "quadrupole_coupling_size_MHz": 1.01, "highest_NQR_line_MHz": 0.299}, "O2": {"Vzz_1e21_V_per_m2": 2.34, "asymmetry": 0.12, "isotope": "17O", "quadrupole_coupling_size_MHz": 1.45, "highest_NQR_line_MHz": 0.433}, "O3": {"Vzz_1e21_V_per_m2": 6.16, "asymmetry": 0.83, "isotope": "17O", "quadrupole_coupling_size_MHz": 3.81, "highest_NQR_line_MHz": 1.04}, "O4": {"Vzz_1e21_V_per_m2": 5.96, "asymmetry": 0.96, "isotope": "17O", "quadrupole_coupling_size_MHz": 3.69, "highest_NQR_line_MHz": 0.981}, "O5": {"Vzz_1e21_V_per_m2": 6.14, "asymmetry": 0.89, "isotope": "17O", "quadrupole_coupling_size_MHz": 3.8, "highest_NQR_line_MHz": 1.02}}}, "ground_state": {"method": "r²SCAN", "program": "dft", "energy_above_hull_meV_per_atom": 1, "magnetic_order": "none"}, "notes_on_the_results": {"notes": ["By Löwdin's projections, B's p orbital along the axis of Vzz holds 0.53 electrons, and the two across it 0.64 each on average. These counts move charge from anions to cations, so they compare only between sites with like neighbours, and to about 0.03 electron. In our tests an imbalance of under 0.2 electron followed the gradient poorly.", "Where the asymmetry is near 1, Vzz's sign and axis say little."]}, "run_times": {"this_property": ["r²SCAN single point with electric field gradients (36 atoms, 108 k-points): 10 s on 16 vCPUs (AMD EPYC).", "r²SCAN single point (36 atoms, 108 k-points): 18 s on 16 vCPUs (AMD EPYC).", "Together these used 7.5 vCPU-minutes."]}}